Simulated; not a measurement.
{"formula": "HgZnTe2", "space_group": "P-4m2", "property": "point defect", "of": {"defect": "interstitial H"}, "method": {"name": "r²SCAN+rVV10 supercell at one k-point, searched from several starting structures in PBEsol, corrected for its size, and set against HSE06's band edges", "program": "VASP 6.6.1, with our DFT code for the band edges and the permittivity, and pydefect 0.10.1 for the correction", "known_error": "Hydrogen's levels were 0.07 eV from measured ones on average in eight semiconductors; formation energies were 0.5 eV off for Schottky and Frenkel pairs, nearly all in halides, and a like calculation of neutral oxygen vacancies was 0.8 eV off."}, "notes": ["Charges from +1 to −1 were calculated, in a supercell of 48 atoms whose images lie 11.8 Å apart. There, at one mean-value k-point, away from Γ, VASP relaxed ten defect structures with PBEsol, and then, with r²SCAN+rVV10, the best at each charge that the defect held. A relaxation stops, often at its first step in the second functional, once it is predicted to gain under 4 meV more in the first or 8 meV in the second, and that gain is counted. One that runs out of steps may have up to 50 meV left. The size correction (after Kumagai and Oba) uses a static permittivity of 14.2 to 17.1 by axis. Across a direct gap of only 0.54 eV that permittivity may be too large, and so the correction too small.", "H₂ is taken as no richer than at 1000 K and 1 bar, and all else is at 0 K.", "The remaining notes are on the crystal's structure and ground state.", "The ground state's two gaps alone don't show whether spin–orbit coupling has inverted the bands.", "Without spin–orbit coupling, a narrow gap in r²SCAN+rVV10 of a compound of Sb, Te, Hg or Tl can be too wide as well as too narrow.", "With spin–orbit coupling a gap in r²SCAN+rVV10 is usually too narrow, unless the bands are inverted, so it needn't be nearer the real one than the gap without."], "caution": "Some of these results are doubtful; see the notes after them.", "structure": {"cell": {"a": 4.439, "c": 6.341}, "sites": [["Hg", "1a", 0, 0, 0], ["Zn", "1c", 0.5, 0.5, 0.5], ["Te", "2g", 0, 0.5, 0.2717]], "relaxed_in": "r²SCAN+rVV10", "starting_structure": "a calculated one from the Materials Project"}, "values": {"host_band_gap_eV": 0.97, "stable_charges": [1, -1], "further_charges_may_be_stable": true, "transition_levels": [{"charges": "+1/-1", "above_valence_band_eV": 0.87, "below_conduction_band_eV": 0.1}], "formation_energy_with_fermi_level_at_valence_band_top_eV": {"+1": 1.18, "-1": 2.92}, "formation_energy_with_fermi_level_in_mid_gap_eV": 1.66, "growth_for_these_energies": {"favours_the_defect": "most", "chemical_potentials_from_elements_at_0_K_eV": {"H": -0.71}, "in_equilibrium_with": ["H₂ gas at 1000 K and 1 bar"]}}, "ground_state": {"method": "r²SCAN+rVV10", "program": "our DFT code", "energy_above_hull_meV_per_atom": 11, "magnetic_order": "none"}, "notes_on_the_results": {"notes": ["Aligned by the mean electrostatic potential, HSE06's valence-band top lies 0.22 eV below r²SCAN+rVV10's, and its conduction-band bottom 0.24 eV above r²SCAN+rVV10's, whose gap is 0.51 eV with the supercell's settings. These values leave out spin–orbit coupling, which narrows the ground state's gap by 0.25 eV. Unless it is said below, a deep level stays put while those edges move, so its depth changes by that edge's shift.", "The level (+1/−1) takes more than one electron at once, but there the charge 0 lies 0.09 eV higher by a hydrogen-like estimate, so near that a negative U isn't shown.", "At a charge of +1, it has 1 Te at 1.69 Å, and one Hg atom has moved 0.8 Å away from it. At a charge of −1, it has 1 Zn at 1.54 Å, and one Zn atom has moved 1.3 Å towards it.", "The level (+1/−1) lies so near the conduction-band bottom that the charge −1 may not be stable. Only its likeliest places were calculated, so a lower one may have been missed. Only the nearest neighbours are listed, so longer bonds may be left out.", "The remaining notes are on the crystal's structure and ground state.", "Another structure of this formula, one built by analogy in space group I-42d, lies 8 meV per atom below the crystal."]}, "run_times": {"this_property": ["Our DFT code, r²SCAN single point, 2 runs (4 atoms): 7 s (72 k-points) and 8 s (294 k-points) on 4 vCPUs (AMD EPYC).", "Our DFT code, r²SCAN single point with band energies, 2 runs (4 atoms, 245 k-points): 7 s (bands at 3 k-points) and 15 s (bands at 100 k-points) on 4 vCPUs (AMD EPYC).", "Our DFT code, HSE06 single point (4 atoms, 108 k-points): 26 s on 16 vCPUs (Intel Xeon).", "Our DFT code, r²SCAN single point with band energies (4 atoms, 245 k-points, bands at 4 k-points): 8 s on 4 vCPUs (Intel Xeon).", "Our DFT code, r²SCAN DFPT Γ-point phonons, permittivity and Born charges with their ground state (4 atoms, 294 k-points, further k-points of its own for the field's response): 88 s on 16 vCPUs (Intel Xeon).", "pydefect, finite-size charge corrections, 14 runs: 2 to 4 s each on 4 vCPUs, summing to 41 s.", "Its runs, timed or not, include those on the perfect crystal, and any on an element, but not those behind its hull of competing phases."]}}